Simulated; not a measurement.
{"formula": "NaTlCo2Cl6", "space_group": "C2/c", "property": "magnetic ground state among collinear orders", "method": {"name": "r²SCAN+U+rVV10 (U = 2.3 eV on Co)", "program": "dft", "known_error": "On oxides and halides with a U in our tests, it told rightly whether a magnet has a net moment or is an antiferromagnet in 158 of 184, missed measured ordered moments by 0.3 μB on average, and gave an order to 10 of 11 that really have none. Its competing phases and elements may have used any of our builds. Put on one zero, their energies agreed within 0.13 meV per atom in nine of ten, but about one magnetic run in fifty ended in another state."}, "notes": ["The moments are spins alone, and a site's is that within a sphere whose radius is about 0.4 of its atom's shortest bond.", "A label such as Cl1 counts that element's sites, in the structure's order.", "The values with spin–orbit coupling rest on a further run, with no atom moved and the spins started along c. All the others leave it out.", "In our tests on five chlorides and bromides, the gap in r²SCAN with a U was up to 1.5 eV too narrow."], "caution": "Some of these results are doubtful; see the notes after them.", "values": {"magnetic_order": "antiferromagnetic", "kind_of_order_is_decided_in_this_method": true, "net_moment_μB_per_formula_unit": 0.0, "site_moments_μB": {"Co": [2.56, -2.56], "Cl1": [0.05, -0.05], "Cl2": [0.04, -0.04]}, "with_spin_orbit": {"sizes_of_spin_moments_μB": {"Co": 2.56}}, "without_it_on_the_same_k_points": {"sizes_of_spin_moments_μB": {"Co": 2.56}}, "list_of_orders": [{"order": "spins opposed in all of the Co–Co pairs at 3.73 Å, all at 4.62 Å and none at 6.33 Å", "energy_meV_per_magnetic_atom": -7.2}, {"order": "the ground state's order (spins opposed in all of the Co–Co pairs at 3.73 Å, none at 4.62 Å and none at 6.33 Å)", "energy_meV_per_magnetic_atom": -7.0}, {"order": "spins opposed in all of the Co–Co pairs at 3.73 Å, all at 4.62 Å and all at 6.33 Å", "energy_meV_per_magnetic_atom": -6.2}, {"order": "spins opposed in all of the Co–Co pairs at 3.73 Å, none at 4.62 Å and all at 6.33 Å", "energy_meV_per_magnetic_atom": -6.1}, {"order": "parallel spins", "energy_meV_per_magnetic_atom": 0}]}, "structure": {"cell": {"a": 13.844, "b": 12.816, "c": 6.227, "beta": 102.02}, "sites": [["Na", "4e", 0, 0.2025, 0.25], ["Tl", "4e", 0, 0.6012, 0.25], ["Co", "8f", 0.221, 0.0801, 0.5927], ["Cl", "8f", 0.1083, 0.1917, 0.6653], ["Cl", "8f", 0.1213, 0.3854, 0.2422], ["Cl", "8f", 0.1915, 0.0852, 0.2131]], "relaxed_in": "r²SCAN+U+rVV10 (U = 2.3 eV on Co)", "starting_structure": "a calculated one from the Alexandria database"}, "ground_state": {"method": "r²SCAN+U+rVV10", "program": "dft", "energy_above_hull_meV_per_atom": 88}, "notes_on_the_results": {"notes": ["By their coarse meshes of k-points, the list's energies can be several meV off.", "The crystal's relaxation moved far from the starting structure.", "Spins are opposed in all of the Co–Co pairs at 3.73 Å and in none at 4.62 Å. The spins form (110) layers 1.5 to 3.7 Å apart, two up and two down.", "This is the lowest state found from 16 collinear starts. The list's distances and energies, per Co, are from rougher runs with fewer k-points, on the structure relaxed from parallel spins. With the two compared states relaxed and with the full k-points, this state lies 7.2 meV per Co below parallel spins. The order that is lowest in the list has no final run to set against this one, so the pattern of the opposed spins is in doubt. The list leaves out further states, from −3.7 up.", "The electrons with a U may settle in several states, and this is the lowest that a search found in this cell."]}}